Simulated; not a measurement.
{"formula": "Na2PtH8", "space_group": "C2/m", "property": "effective masses", "method": {"name": "r²SCAN without spin–orbit coupling or phonons, as the bare bands' conductivity masses, averaged over each edge's carriers at 300 K", "program": "The DFT code and BoltzTraP2 26.3.1", "known_error": "In our tests against HSE06 with spin–orbit coupling, r²SCAN's mean masses were 8% off for the electrons of 12 semiconductors and 13% off for the holes of nine, which were mostly too light."}, "notes": ["A carrier's mass is the harmonic mean over directions.", "The distance to the next band is the least at one k-point, among the states within 0.1 eV of the edge.", "Spin–orbit coupling on its heavy atoms can change the masses markedly.", "Coordinates of k are in the reciprocal axes of the conventional cell.", "The remaining notes are on the crystal's structure and ground state.", "The gap in r²SCAN is typically 20 to 30% too narrow, by our tests.", "With spin–orbit coupling a gap in r²SCAN is usually too narrow, so it needn't be nearer the real one than the gap without."], "structure": {"cell": {"a": 9.316, "b": 5.182, "c": 5.551, "beta": 125.01}, "sites": [["Na", "4i", 0.2465, 0, 0.7443], ["Pt", "2a", 0, 0, 0], ["H", "4i", 0.2068, 0, 0.2736], ["H", "4i", 0.4898, 0, 0.4246], ["H", "8j", 0.0383, 0.2222, 0.8357]], "relaxed_in": "r²SCAN", "starting_structure": "a calculated one from the Alexandria database"}, "values": {"electron_mass_mₑ": 0.5, "electron_masses_by_direction_mₑ": {"along c": 0.33, "along b": 0.35, "normal to the bc plane": 13}, "electron_density_of_states_mass_mₑ": 2.3, "effective_density_of_conduction_states_at_300_K_per_cm3": 9e+19, "conduction_bottom_at": "zone-boundary point k = (0.5, 0.5, 0)", "distance_to_the_next_conduction_band_eV": 0.95, "hole_mass_mₑ": 1.3, "hole_masses_by_direction_mₑ": {"along b": 0.88, "at 8° from [10−1]": 1.1, "at 26° from [101]": 6.5}, "hole_density_of_states_mass_mₑ": 4.8, "effective_density_of_valence_states_at_300_K_per_cm3": 2.6e+20, "valence_top_at": "zone-boundary point k = (0, 0, 0.5)", "distance_to_the_next_valence_band_eV": 0.0}, "ground_state": {"method": "r²SCAN", "program": "dft", "energy_above_hull_meV_per_atom": 51, "magnetic_order": "none"}, "run_times": {"this_property": ["r²SCAN single point with band energies, 2 runs (11 atoms, 100 k-points): 8 s (bands at 1 k-point) and 15 s (bands at 150 k-points) on 4 vCPUs (Intel Xeon).", "r²SCAN single point with band energies, 4 runs (11 atoms, 100 k-points): from 3 s (bands at 320 k-points) to 8 s (bands at 263 k-points) on 16 vCPUs (Intel Xeon), summing to 24 s.", "BoltzTraP2, band interpolation and Boltzmann transport (11 atoms, 4 bands, 676 irreducible k-points): 13 s on 4 vCPUs (AMD EPYC).", "Together these used 8.8 vCPU-minutes."]}}